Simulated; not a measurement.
{"formula": "K3Na8Fe(NO3)2(SO4)6·6H2O", "space_group": "R-3", "property": "infrared spectrum", "method": {"name": "r²SCAN+U+rVV10 (U = 2.5 eV on Fe), from the harmonic vibrations at Γ and the Born charges, with those charges from Berry phases, and with the electronic permittivity in HSE06", "program": "dft", "known_error": "In our tests of r²SCAN on 200 measured infrared and Raman lines of 41 crystals, half of the frequencies were within 1.6% and nine in ten within 7%, soft ones worst, but no intensity was compared with a measurement; none of those tests was on a magnet."}, "notes": ["In our tests HSE06's electronic permittivity was 5% below the measured one in MnO, and 7 to 25% below PBEsol+U's in four oxides.", "By symmetry, the optical modes are 32Ag + 32Eg, seen in Raman spectra alone; and 35Au + 35Eu, seen in infrared spectra alone.", "Only a few kinds of bond are examined in naming a mode's motion, so it may also stretch others.", "The lines are at their harmonic, transverse frequencies. Stability away from Γ wasn't calculated. Intensities are areas, averaged over directions and for a mole of the formula as it's written. A relative one has the largest as 100, and is null where symmetry forbids the line. Brackets give the direction of the field that is absorbed. Only the main shares of the kinetic energy are given.", "Harmonic stretches of bonds to H lie several per cent above the real ones.", "The remaining notes are on the crystal's structure and ground state.", "In our tests on oxides, the gap in r²SCAN with a U missed measured ones by 0.5 eV on average, and was about as often too wide as too narrow.", "r²SCAN+U+rVV10 can choose the wrong magnetic order, or give one to a crystal that really has none."], "caution": "The crystal's structure or ground state is in some doubt; see the notes after the results.", "values": {"infrared_active_lines": 70, "strongest_line_cm-1": 3527, "its_intensity_km_per_mol": 8911, "total_intensity_km_per_mol": 44343, "highest_polar_longitudinal_frequency_cm-1": 3557, "lines": [{"frequency_cm-1": 61, "symmetry": "Eg", "relative_intensity": null, "raman_active": true, "kinetic_energy": "O 63%, Na 21%"}, {"frequency_cm-1": 67, "symmetry": "Au (∥ c)", "relative_intensity": 0, "raman_active": false, "kinetic_energy": "O 80%", "motion": "turns SO₄ groups"}, {"frequency_cm-1": 70, "symmetry": "Eu (⊥ c)", "relative_intensity": 0, "raman_active": false, "kinetic_energy": "O 52%, K 21%"}, {"frequency_cm-1": 70, "symmetry": "Ag", "relative_intensity": null, "raman_active": true, "kinetic_energy": "O 74%", "motion": "shifts NO₃ groups"}, {"frequency_cm-1": 77, "symmetry": "Au (∥ c)", "relative_intensity": 0, "raman_active": false, "kinetic_energy": "O 73%, N 20%", "motion": "shifts NO₃ groups"}, {"frequency_cm-1": 77, "symmetry": "Eg", "relative_intensity": null, "raman_active": true, "kinetic_energy": "O 53%, Na 33%"}, {"frequency_cm-1": 79, "symmetry": "Eu (⊥ c)", "relative_intensity": 0, "raman_active": false, "kinetic_energy": "K 41%, O 36%"}, {"frequency_cm-1": 82, "symmetry": "Ag", "relative_intensity": null, "raman_active": true, "kinetic_energy": "O 74%, S 17%"}, {"frequency_cm-1": 85, "symmetry": "Ag", "relative_intensity": null, "raman_active": true, "kinetic_energy": "O 65%, Na 25%"}, {"frequency_cm-1": 93, "symmetry": "Au (∥ c)", "relative_intensity": 0, "raman_active": false, "kinetic_energy": "O 63%, S 17%"}, {"frequency_cm-1": 93, "symmetry": "Eg", "relative_intensity": null, "raman_active": true, "kinetic_energy": "O 72%, Na 23%"}, {"frequency_cm-1": 93, "symmetry": "Eu (⊥ c)", "relative_intensity": 0, "raman_active": false, "kinetic_energy": "O 42%, K 33%, Na 16%"}, {"frequency_cm-1": 96, "symmetry": "Au (∥ c)", "relative_intensity": 0, "raman_active": false, "kinetic_energy": "K 37%, O 35%"}, {"frequency_cm-1": 101, "symmetry": "Eu (⊥ c)", "relative_intensity": 0, "raman_active": false, "kinetic_energy": "K 44%, O 35%"}, {"frequency_cm-1": 106, "symmetry": "Au (∥ c)", "relative_intensity": 0, "raman_active": false, "kinetic_energy": "K 73%"}, {"frequency_cm-1": 110, "symmetry": "Eg", "relative_intensity": null, "raman_active": true, "kinetic_energy": "O 81%"}, {"frequency_cm-1": 114, "symmetry": "Eu (⊥ c)", "relative_intensity": 0, "raman_active": false, "kinetic_energy": "O 66%, K 24%"}, {"frequency_cm-1": 114, "symmetry": "Au (∥ c)", "relative_intensity": 0, "raman_active": false, "kinetic_energy": "O 53%, Na 23%"}, {"frequency_cm-1": 116, "symmetry": "Eg", "relative_intensity": null, "raman_active": true, "kinetic_energy": "O 81%"}, {"frequency_cm-1": 122, "symmetry": "Ag", "relative_intensity": null, "raman_active": true, "kinetic_energy": "O 61%, Na 21%"}, {"frequency_cm-1": 122, "symmetry": "Eu (⊥ c)", "relative_intensity": 0, "raman_active": false, "kinetic_energy": "O 53%, K 21%, Na 16%"}, {"frequency_cm-1": 126, "symmetry": "Eg", "relative_intensity": null, "raman_active": true, "kinetic_energy": "O 82%"}, {"frequency_cm-1": 128, "symmetry": "Au (∥ c)", "relative_intensity": 0, "raman_active": false, "kinetic_energy": "K 46%, O 40%"}, {"frequency_cm-1": 132, "symmetry": "Eu (⊥ c)", "relative_intensity": 0, "raman_active": false, "kinetic_energy": "O 76%"}, {"frequency_cm-1": 134, "symmetry": "Ag", "relative_intensity": null, "raman_active": true, "kinetic_energy": "O 90%", "motion": "turns SO₄ groups"}, {"frequency_cm-1": 140, "symmetry": "Au (∥ c)", "relative_intensity": 0, "raman_active": false, "kinetic_energy": "O 66%, K 21%"}, {"frequency_cm-1": 142, "symmetry": "Eu (⊥ c)", "relative_intensity": 0, "raman_active": false, "kinetic_energy": "O 50%, K 26%"}, {"frequency_cm-1": 145, "symmetry": "Ag", "relative_intensity": null, "raman_active": true, "kinetic_energy": "O 90%", "motion": "turns NO₃ groups"}, {"frequency_cm-1": 147, "symmetry": "Ag", "relative_intensity": null, "raman_active": true, "kinetic_energy": "O 59%, Na 36%"}, {"frequency_cm-1": 153, "symmetry": "Eu (⊥ c)", "relative_intensity": 0, "raman_active": false, "kinetic_energy": "O 73%"}, {"frequency_cm-1": 154, "symmetry": "Au (∥ c)", "relative_intensity": 0, "raman_active": false, "kinetic_energy": "O 53%, K 33%"}, {"frequency_cm-1": 155, "symmetry": "Eg", "relative_intensity": null, "raman_active": true, "kinetic_energy": "O 65%, Na 19%"}, {"frequency_cm-1": 163, "symmetry": "Eg", "relative_intensity": null, "raman_active": true, "kinetic_energy": "O 70%, S 16%"}, {"frequency_cm-1": 163, "symmetry": "Eu (⊥ c)", "relative_intensity": 0, "raman_active": false, "kinetic_energy": "O 57%, Na 20%"}, {"frequency_cm-1": 165, "symmetry": "Ag", "relative_intensity": null, "raman_active": true, "kinetic_energy": "O 69%, S 19%", "motion": "shifts SO₄ groups"}, {"frequency_cm-1": 169, "symmetry": "Au (∥ c)", "relative_intensity": 0, "raman_active": false, "kinetic_energy": "O 47%, Na 34%, K 15%"}, {"frequency_cm-1": 172, "symmetry": "Eg", "relative_intensity": null, "raman_active": true, "kinetic_energy": "O 74%, Na 17%"}, {"frequency_cm-1": 176, "symmetry": "Eu (⊥ c)", "relative_intensity": 5, "raman_active": false, "kinetic_energy": "K 33%, O 30%, Na 24%"}, {"frequency_cm-1": 176, "symmetry": "Au (∥ c)", "relative_intensity": 0, "raman_active": false, "kinetic_energy": "O 56%, Na 32%"}, {"frequency_cm-1": 182, "symmetry": "Eg", "relative_intensity": null, "raman_active": true, "kinetic_energy": "Na 49%, O 46%"}, {"frequency_cm-1": 183, "symmetry": "Eu (⊥ c)", "relative_intensity": 0, "raman_active": false, "kinetic_energy": "O 48%, Na 32%"}, {"frequency_cm-1": 187, "symmetry": "Au (∥ c)", "relative_intensity": 2, "raman_active": false, "kinetic_energy": "O 42%, Na 32%"}, {"frequency_cm-1": 188, "symmetry": "Ag", "relative_intensity": null, "raman_active": true, "kinetic_energy": "Na 86%"}, {"frequency_cm-1": 196, "symmetry": "Eu (⊥ c)", "relative_intensity": 7, "raman_active": false, "kinetic_energy": "Na 59%, O 34%"}, {"frequency_cm-1": 199, "symmetry": "Ag", "relative_intensity": null, "raman_active": true, "kinetic_energy": "O 55%, Na 35%"}, {"frequency_cm-1": 199, "symmetry": "Au (∥ c)", "relative_intensity": 5, "raman_active": false, "kinetic_energy": "Na 48%, O 40%"}, {"frequency_cm-1": 199, "symmetry": "Eg", "relative_intensity": null, "raman_active": true, "kinetic_energy": "Na 61%, O 34%"}, {"frequency_cm-1": 200, "symmetry": "Ag", "relative_intensity": null, "raman_active": true, "kinetic_energy": "O 71%, Na 21%"}, {"frequency_cm-1": 210, "symmetry": "Au (∥ c)", "relative_intensity": 0, "raman_active": false, "kinetic_energy": "O 42%, Na 35%"}, {"frequency_cm-1": 212, "symmetry": "Eu (⊥ c)", "relative_intensity": 0, "raman_active": false, "kinetic_energy": "O 45%, Na 37%"}, {"frequency_cm-1": 219, "symmetry": "Ag", "relative_intensity": null, "raman_active": true, "kinetic_energy": "Na 55%, O 39%"}, {"frequency_cm-1": 220, "symmetry": "Eg", "relative_intensity": null, "raman_active": true, "kinetic_energy": "O 51%, Na 45%"}, {"frequency_cm-1": 222, "symmetry": "Eu (⊥ c)", "relative_intensity": 0, "raman_active": false, "kinetic_energy": "O 63%, Na 18%", "motion": "shifts H₂O groups"}, {"frequency_cm-1": 231, "symmetry": "Au (∥ c)", "relative_intensity": 0, "raman_active": false, "kinetic_energy": "O 56%, Na 36%"}, {"frequency_cm-1": 239, "symmetry": "Eg", "relative_intensity": null, "raman_active": true, "kinetic_energy": "O 72%, Na 16%"}, {"frequency_cm-1": 261, "symmetry": "Ag", "relative_intensity": null, "raman_active": true, "kinetic_energy": "O 68%, Na 20%"}, {"frequency_cm-1": 261, "symmetry": "Eu (⊥ c)", "relative_intensity": 0, "raman_active": false, "kinetic_energy": "Na 53%, O 43%"}, {"frequency_cm-1": 261, "symmetry": "Au (∥ c)", "relative_intensity": 0, "raman_active": false, "kinetic_energy": "O 50%, Na 40%"}, {"frequency_cm-1": 261, "symmetry": "Eg", "relative_intensity": null, "raman_active": true, "kinetic_energy": "Na 53%, O 44%"}, {"frequency_cm-1": 268, "symmetry": "Ag", "relative_intensity": null, "raman_active": true, "kinetic_energy": "Na 49%, O 49%"}, {"frequency_cm-1": 296, "symmetry": "Eu (⊥ c)", "relative_intensity": 15, "raman_active": false, "kinetic_energy": "Fe 46%, O 38%"}, {"frequency_cm-1": 297, "symmetry": "Au (∥ c)", "relative_intensity": 2, "raman_active": false, "kinetic_energy": "O 43%, Na 28%, Fe 25%"}, {"frequency_cm-1": 325, "symmetry": "Eg", "relative_intensity": null, "raman_active": true, "kinetic_energy": "O 63%, Na 28%", "motion": "shifts H₂O groups"}, {"frequency_cm-1": 332, "symmetry": "Eu (⊥ c)", "relative_intensity": 0, "raman_active": false, "kinetic_energy": "O 65%, Na 25%", "motion": "shifts H₂O groups"}, {"frequency_cm-1": 338, "symmetry": "Ag", "relative_intensity": null, "raman_active": true, "kinetic_energy": "O 67%, Na 19%", "motion": "shifts H₂O groups"}, {"frequency_cm-1": 339, "symmetry": "Au (∥ c)", "relative_intensity": 2, "raman_active": false, "kinetic_energy": "O 53%, Fe 27%"}, {"frequency_cm-1": 441, "symmetry": "Eg", "relative_intensity": null, "raman_active": true, "kinetic_energy": "O 99%", "motion": "bends SO₄ groups"}, {"frequency_cm-1": 441, "symmetry": "Au (∥ c)", "relative_intensity": 0, "raman_active": false, "kinetic_energy": "O 99%", "motion": "bends SO₄ groups"}, {"frequency_cm-1": 443, "symmetry": "Ag", "relative_intensity": null, "raman_active": true, "kinetic_energy": "O 98%", "motion": "bends SO₄ groups"}, {"frequency_cm-1": 445, "symmetry": "Eu (⊥ c)", "relative_intensity": 0, "raman_active": false, "kinetic_energy": "O 99%", "motion": "bends SO₄ groups"}, {"frequency_cm-1": 458, "symmetry": "Eu (⊥ c)", "relative_intensity": 0, "raman_active": false, "kinetic_energy": "O 97%", "motion": "bends SO₄ groups"}, {"frequency_cm-1": 460, "symmetry": "Eg", "relative_intensity": null, "raman_active": true, "kinetic_energy": "O 98%", "motion": "bends SO₄ groups"}, {"frequency_cm-1": 460, "symmetry": "Au (∥ c)", "relative_intensity": 0, "raman_active": false, "kinetic_energy": "O 95%", "motion": "bends SO₄ groups"}, {"frequency_cm-1": 468, "symmetry": "Ag", "relative_intensity": null, "raman_active": true, "kinetic_energy": "O 98%", "motion": "bends SO₄ groups"}, {"frequency_cm-1": 506, "symmetry": "Ag", "relative_intensity": null, "raman_active": true, "kinetic_energy": "H 90%", "motion": "turns H₂O groups"}, {"frequency_cm-1": 533, "symmetry": "Eu (⊥ c)", "relative_intensity": 2, "raman_active": false, "kinetic_energy": "H 89%", "motion": "turns H₂O groups"}, {"frequency_cm-1": 543, "symmetry": "Au (∥ c)", "relative_intensity": 0, "raman_active": false, "kinetic_energy": "H 94%", "motion": "turns H₂O groups"}, {"frequency_cm-1": 558, "symmetry": "Eg", "relative_intensity": null, "raman_active": true, "kinetic_energy": "H 73%, O 20%", "motion": "turns H₂O groups"}, {"frequency_cm-1": 585, "symmetry": "Au (∥ c)", "relative_intensity": 6, "raman_active": false, "kinetic_energy": "O 75%, S 22%", "motion": "bends SO₄ groups"}, {"frequency_cm-1": 592, "symmetry": "Eu (⊥ c)", "relative_intensity": 2, "raman_active": false, "kinetic_energy": "O 75%, S 20%", "motion": "bends SO₄ groups"}, {"frequency_cm-1": 594, "symmetry": "Eg", "relative_intensity": null, "raman_active": true, "kinetic_energy": "O 60%, H 24%, S 15%", "motion": "bends SO₄ groups"}, {"frequency_cm-1": 602, "symmetry": "Ag", "relative_intensity": null, "raman_active": true, "kinetic_energy": "O 74%, S 21%", "motion": "bends SO₄ groups"}, {"frequency_cm-1": 603, "symmetry": "Ag", "relative_intensity": null, "raman_active": true, "kinetic_energy": "O 78%, S 17%", "motion": "bends SO₄ groups"}, {"frequency_cm-1": 607, "symmetry": "Eu (⊥ c)", "relative_intensity": 3, "raman_active": false, "kinetic_energy": "O 76%, S 22%", "motion": "bends SO₄ groups"}, {"frequency_cm-1": 610, "symmetry": "Au (∥ c)", "relative_intensity": 0, "raman_active": false, "kinetic_energy": "O 76%, S 21%", "motion": "bends SO₄ groups"}, {"frequency_cm-1": 612, "symmetry": "Eg", "relative_intensity": null, "raman_active": true, "kinetic_energy": "O 77%, S 22%", "motion": "bends SO₄ groups"}, {"frequency_cm-1": 639, "symmetry": "Eg", "relative_intensity": null, "raman_active": true, "kinetic_energy": "O 74%, S 25%", "motion": "bends SO₄ groups"}, {"frequency_cm-1": 645, "symmetry": "Ag", "relative_intensity": null, "raman_active": true, "kinetic_energy": "H 49%, O 38%"}, {"frequency_cm-1": 645, "symmetry": "Eu (⊥ c)", "relative_intensity": 2, "raman_active": false, "kinetic_energy": "O 67%, S 25%", "motion": "bends SO₄ groups"}, {"frequency_cm-1": 650, "symmetry": "Ag", "relative_intensity": null, "raman_active": true, "kinetic_energy": "H 45%, O 40%, S 15%"}, {"frequency_cm-1": 654, "symmetry": "Au (∥ c)", "relative_intensity": 0, "raman_active": false, "kinetic_energy": "O 70%, S 25%", "motion": "bends SO₄ groups"}, {"frequency_cm-1": 687, "symmetry": "Au (∥ c)", "relative_intensity": 0, "raman_active": false, "kinetic_energy": "H 97%", "motion": "turns H₂O groups"}, {"frequency_cm-1": 704, "symmetry": "Eg", "relative_intensity": null, "raman_active": true, "kinetic_energy": "H 94%", "motion": "turns H₂O groups"}, {"frequency_cm-1": 711, "symmetry": "Eu (⊥ c)", "relative_intensity": 2, "raman_active": false, "kinetic_energy": "H 92%", "motion": "turns H₂O groups"}, {"frequency_cm-1": 732, "symmetry": "Eg", "relative_intensity": null, "raman_active": true, "kinetic_energy": "O 93%", "motion": "bends NO₃ groups"}, {"frequency_cm-1": 732, "symmetry": "Eu (⊥ c)", "relative_intensity": 0, "raman_active": false, "kinetic_energy": "O 94%", "motion": "bends NO₃ groups"}, {"frequency_cm-1": 780, "symmetry": "Eu (⊥ c)", "relative_intensity": 15, "raman_active": false, "kinetic_energy": "H 92%", "motion": "turns H₂O groups"}, {"frequency_cm-1": 783, "symmetry": "Eg", "relative_intensity": null, "raman_active": true, "kinetic_energy": "H 93%", "motion": "turns H₂O groups"}, {"frequency_cm-1": 812, "symmetry": "Au (∥ c)", "relative_intensity": 2, "raman_active": false, "kinetic_energy": "H 82%", "motion": "turns H₂O groups"}, {"frequency_cm-1": 827, "symmetry": "Au (∥ c)", "relative_intensity": 0, "raman_active": false, "kinetic_energy": "N 71%, O 23%", "motion": "bends NO₃ groups"}, {"frequency_cm-1": 831, "symmetry": "Ag", "relative_intensity": null, "raman_active": true, "kinetic_energy": "N 76%, O 23%", "motion": "bends NO₃ groups"}, {"frequency_cm-1": 838, "symmetry": "Ag", "relative_intensity": null, "raman_active": true, "kinetic_energy": "H 90%", "motion": "turns H₂O groups"}, {"frequency_cm-1": 946, "symmetry": "Eu (⊥ c)", "relative_intensity": 55, "raman_active": false, "kinetic_energy": "O 76%, S 24%", "motion": "stretches S–O"}, {"frequency_cm-1": 946, "symmetry": "Eg", "relative_intensity": null, "raman_active": true, "kinetic_energy": "O 76%, S 23%", "motion": "stretches S–O"}, {"frequency_cm-1": 972, "symmetry": "Au (∥ c)", "relative_intensity": 3, "raman_active": false, "kinetic_energy": "O 85%", "motion": "stretches S–O"}, {"frequency_cm-1": 1002, "symmetry": "Ag", "relative_intensity": null, "raman_active": true, "kinetic_energy": "O 99%", "motion": "stretches S–O symmetrically"}, {"frequency_cm-1": 1036, "symmetry": "Eg", "relative_intensity": null, "raman_active": true, "kinetic_energy": "O 82%, S 18%", "motion": "stretches S–O"}, {"frequency_cm-1": 1040, "symmetry": "Eu (⊥ c)", "relative_intensity": 34, "raman_active": false, "kinetic_energy": "O 81%, S 19%", "motion": "stretches S–O"}, {"frequency_cm-1": 1052, "symmetry": "Au (∥ c)", "relative_intensity": 7, "raman_active": false, "kinetic_energy": "O 73%, S 26%", "motion": "stretches S–O"}, {"frequency_cm-1": 1073, "symmetry": "Au (∥ c)", "relative_intensity": 0, "raman_active": false, "kinetic_energy": "O 100%", "motion": "stretches N–O symmetrically"}, {"frequency_cm-1": 1074, "symmetry": "Ag", "relative_intensity": null, "raman_active": true, "kinetic_energy": "O 100%", "motion": "stretches N–O symmetrically"}, {"frequency_cm-1": 1127, "symmetry": "Ag", "relative_intensity": null, "raman_active": true, "kinetic_energy": "O 62%, S 38%", "motion": "stretches S–O antisymmetrically"}, {"frequency_cm-1": 1156, "symmetry": "Ag", "relative_intensity": null, "raman_active": true, "kinetic_energy": "O 55%, S 44%", "motion": "stretches S–O antisymmetrically"}, {"frequency_cm-1": 1158, "symmetry": "Au (∥ c)", "relative_intensity": 0, "raman_active": false, "kinetic_energy": "O 55%, S 45%", "motion": "stretches S–O antisymmetrically"}, {"frequency_cm-1": 1167, "symmetry": "Eu (⊥ c)", "relative_intensity": 20, "raman_active": false, "kinetic_energy": "O 56%, S 44%", "motion": "stretches S–O antisymmetrically"}, {"frequency_cm-1": 1167, "symmetry": "Eg", "relative_intensity": null, "raman_active": true, "kinetic_energy": "O 55%, S 44%", "motion": "stretches S–O antisymmetrically"}, {"frequency_cm-1": 1194, "symmetry": "Eu (⊥ c)", "relative_intensity": 36, "raman_active": false, "kinetic_energy": "O 54%, S 44%", "motion": "stretches S–O antisymmetrically"}, {"frequency_cm-1": 1194, "symmetry": "Eg", "relative_intensity": null, "raman_active": true, "kinetic_energy": "O 55%, S 45%", "motion": "stretches S–O antisymmetrically"}, {"frequency_cm-1": 1199, "symmetry": "Ag", "relative_intensity": null, "raman_active": true, "kinetic_energy": "O 55%, S 45%", "motion": "stretches S–O antisymmetrically"}, {"frequency_cm-1": 1200, "symmetry": "Au (∥ c)", "relative_intensity": 40, "raman_active": false, "kinetic_energy": "O 56%, S 44%", "motion": "stretches S–O antisymmetrically"}, {"frequency_cm-1": 1407, "symmetry": "Eg", "relative_intensity": null, "raman_active": true, "kinetic_energy": "N 70%, O 29%", "motion": "stretches N–O antisymmetrically"}, {"frequency_cm-1": 1423, "symmetry": "Eu (⊥ c)", "relative_intensity": 27, "raman_active": false, "kinetic_energy": "N 70%, O 29%", "motion": "stretches N–O antisymmetrically"}, {"frequency_cm-1": 1678, "symmetry": "Eg", "relative_intensity": null, "raman_active": true, "kinetic_energy": "H 93%", "motion": "bends H₂O groups"}, {"frequency_cm-1": 1681, "symmetry": "Au (∥ c)", "relative_intensity": 13, "raman_active": false, "kinetic_energy": "H 93%", "motion": "bends H₂O groups"}, {"frequency_cm-1": 1681, "symmetry": "Eu (⊥ c)", "relative_intensity": 0, "raman_active": false, "kinetic_energy": "H 93%", "motion": "bends H₂O groups"}, {"frequency_cm-1": 1701, "symmetry": "Ag", "relative_intensity": null, "raman_active": true, "kinetic_energy": "H 94%", "motion": "bends H₂O groups"}, {"frequency_cm-1": 3504, "symmetry": "Eu (⊥ c)", "relative_intensity": 12, "raman_active": false, "kinetic_energy": "H 95%", "motion": "stretches O–H"}, {"frequency_cm-1": 3509, "symmetry": "Eg", "relative_intensity": null, "raman_active": true, "kinetic_energy": "H 96%", "motion": "stretches O–H symmetrically"}, {"frequency_cm-1": 3510, "symmetry": "Ag", "relative_intensity": null, "raman_active": true, "kinetic_energy": "H 93%", "motion": "stretches O–H antisymmetrically"}, {"frequency_cm-1": 3511, "symmetry": "Au (∥ c)", "relative_intensity": 0, "raman_active": false, "kinetic_energy": "H 92%", "motion": "stretches O–H antisymmetrically"}, {"frequency_cm-1": 3518, "symmetry": "Ag", "relative_intensity": null, "raman_active": true, "kinetic_energy": "H 96%", "motion": "stretches O–H symmetrically"}, {"frequency_cm-1": 3525, "symmetry": "Eg", "relative_intensity": null, "raman_active": true, "kinetic_energy": "H 92%", "motion": "stretches O–H antisymmetrically"}, {"frequency_cm-1": 3527, "symmetry": "Eu (⊥ c)", "relative_intensity": 100, "raman_active": false, "kinetic_energy": "H 93%", "motion": "stretches O–H antisymmetrically"}, {"frequency_cm-1": 3531, "symmetry": "Au (∥ c)", "relative_intensity": 68, "raman_active": false, "kinetic_energy": "H 96%", "motion": "stretches O–H symmetrically"}]}, "structure": {"cell": {"a": 10.745, "c": 24.734}, "sites": [["K", "9d", 0.5, 0, 0.5], ["Na", "6c", 0, 0, 0.3728], ["Na", "18f", 0.0251, 0.5031, 0.7423], ["Fe", "3b", 0, 0, 0.5], ["N", "6c", 0, 0, 0.0723], ["H", "18f", 0.0293, 0.7938, 0.693], ["H", "18f", 0.0612, 0.229, 0.6939], ["S", "18f", 0.0104, 0.498, 0.1109], ["O", "18f", 0.0045, 0.3924, 0.9193], ["O", "18f", 0.0281, 0.7439, 0.2522], ["O", "18f", 0.0554, 0.5251, 0.8354], ["O", "18f", 0.0465, 0.1631, 0.4496], ["O", "18f", 0.0638, 0.1348, 0.9279], ["O", "18f", 0.093, 0.8728, 0.6691]], "relaxed_in": "r²SCAN+U+rVV10 (U = 2.5 eV on Fe)", "starting_structure": "a measured one from the Crystallography Open Database"}, "ground_state": {"method": "r²SCAN+U+rVV10", "program": "dft", "energy_above_hull_meV_per_atom": 0, "magnetic_order": "ferromagnetic", "kind_of_order_is_decided_in_this_method": false}, "notes_on_the_results": {"notes": ["The Born charges, as means over directions and each element's atoms, are 1.19 for K, 1.07 for Na, 3.68 for Fe, 1.84 for N, 0.61 for H, 3.44 for S and −1.32 for O. A line's dipole needn't follow from the mean Born charges, since their principal values run from 0.97 to 1.51 for K, from 0.19 to 2.67 for N, from 0.32 to 1.20 for H and from −3.27 to −0.40 for O.", "The remaining notes are on the crystal's structure and ground state.", "The magnetic order is undecided, since the lowest states are too close to rank with confidence. The spins lie 10.3 Å or more apart and hardly couple, so they would be paramagnetic at all but the lowest temperatures."]}, "run_times": {"this_property": ["r²SCAN+U+rVV10 finite-difference Γ-point phonons with their ground state (68 atoms, 3×3×3 k-mesh, spin-polarised): 57 min on 16 vCPUs (Intel Xeon).", "r²SCAN+U+rVV10 single point with Berry-phase polarisation, 69 runs (68 atoms, 3×3×3 k-mesh, spin-polarised): 29 s to 2.5 min each on 16 vCPUs, summing to 91 min.", "HSE06 single point (68 atoms, 9 k-points, spin-polarised): 93 s on 16 vCPUs (Intel Xeon).", "HSE06 DFPT permittivity and Born charges with their ground state (68 atoms, 9 k-points, further k-points of its own for the field's response, spin-polarised): 14 min on 32 vCPUs (Intel Xeon).", "Together these used 47 vCPU-hours."]}}